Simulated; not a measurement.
{"formula": "HoPO4", "space_group": "I4_1/amd", "property": "relaxed structure and ground state", "method": {"name": "BLYP", "program": "our DFT code", "in_general": "The crystal is relaxed with density functional theory in our DFT code, a plane-wave PAW code, using BLYP, a GGA functional, with spin. DFT starts from a learned potential's guess (PET-MAD or PET-OMat) where that lies near the starting structure, and from the starting structure too where the guess goes far. A few collinear magnetic orders are tried wherever a moment survives, and the relaxation keeps the starting symmetry unless such an order lowers it. All this is at 0 K, for perfectly ordered crystals, without zero-point energy, spin–orbit coupling, a Hubbard U or long-range dispersion forces.", "caveats": ["Holding 4f in the core can leave false steps in formation energy against La and Lu, which keep it in the valence. We haven't measured them in BLYP. A frozen 4f shell overstates the lanthanides' contraction. In our r²SCAN tests against measured cells, insulators' volumes were typically 2% too large with Pr or Nd and 1 to 2% too small with Dy to Tm, against 0.5% too large with Y, La or Lu.", "Our PAW files hold the 4f electrons of Ho in the core, as those of a trivalent ion, so its 4f moments and levels are left out unless a method treats that shell by name."]}, "notes": ["Ho is calculated as trivalent, with its 4f electrons held in the core, so their moment and levels are left out. Its PAW file is pslibrary's, regenerated by Quantum ESPRESSO 7.5's atomic code with an added f projector that was set by agreement with VASP.", "Holding 4f in the core can leave false steps in formation energy against La and Lu, which keep it in the valence. We haven't measured them in BLYP. A frozen 4f shell overstates the lanthanides' contraction. In our r²SCAN tests against measured cells, insulators' volumes were typically 2% too large with Pr or Nd and 1 to 2% too small with Dy to Tm, against 0.5% too large with Y, La or Lu."], "values": {"volume_Å3_per_atom": 12.42, "density_g_per_cm3": 5.79, "formation_energy_eV_per_atom": -3.069, "band_gap_eV": 5.83, "least_direct_gap_eV": 5.83, "magnetic_order_without_4f_moments": "none"}, "structure": {"origin_choice": 2, "cell": {"a": 6.996, "c": 6.091}, "sites": [["Ho", "4a", 0, 0.75, 0.125], ["P", "4b", 0, 0.25, 0.375], ["O", "16h", 0, 0.0763, 0.2144]], "relaxed_in": "BLYP", "starting_structure": "a measured one from the Crystallography Open Database", "before_relaxation": {"space_group": "I4_1/amd", "origin_choice": 2, "cell": {"a": 6.877, "c": 6.018}, "sites": [["Ho", "4a", 0, 0.75, 0.125], ["P", "4b", 0, 0.25, 0.375], ["O", "16h", 0, 0.0757, 0.2165]]}}, "measured": ["Measured at an unlisted temperature: a = 6.877 Å and c = 6.018 Å (Ni et al., American Mineralogist 80, 21, 1995; COD 9001657). The relaxed volume is 4.8% larger. In the measured cell, the relaxed fractional coordinates put every atom within 0.02 Å of its measured place."], "notes_on_the_results": {"notes": ["Relaxed HoPO₄: space group I4_1/amd, 12 atoms in the primitive cell, 12.42 Å³ per atom, 5.79 g/cm³", "Neighbours: Ho has 8 O (4 at 2.35 and 4 at 2.40 Å) [distorted HoO₈ triangular dodecahedron]. P has 4 O at 1.56 Å. O has 1 P at 1.56 Å and 2 Ho at 2.35 and 2.40 Å. The shortest Ho–Ho distance is 3.82 Å.", "Formation energy: −3.069 eV per atom, from hcp Ho (space group P6_3/mmc), black P (space group Cmce; measured enthalpies start from red P or else from white P, which lies higher) and O₂ molecules.", "Magnetism: no moments survive from a start with parallel spins. Ho's 4f moment is left out, since its 4f electrons are held in the core.", "Band gap (BLYP): 5.83 eV, direct, at Γ."]}, "run_times": {"this_calculation": ["Our DFT code, BLYP single point, 2 runs (12 atoms): 6 s (256 k-points) and 14 s (4×4×4 k-mesh, spin-polarised) on 4 vCPUs (Intel Xeon).", "Our DFT code, BLYP relaxation (12 atoms, 4×4×4 k-mesh, 7 steps): 33 s on 4 vCPUs (Intel Xeon).", "Our DFT code, BLYP single point with band energies, 3 runs (12 atoms, 4×4×4 k-mesh): from 4 s (bands at 10 k-points) to 13 s (bands at 60 k-points) on 4 vCPUs (Intel Xeon), summing to 23 s.", "Together these used 5.1 vCPU-minutes."]}}